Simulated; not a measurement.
{"formula": "Sc4PdZn", "space_group": "P4/mmm", "property": "relaxed structure and formation energy", "method": {"name": "r²SCAN", "program": "dft", "known_error": "On alloys and other crystals with few anions or none in our tests, it missed measured formation enthalpies by 0.05 eV per atom and volumes by 1.5% on average. Its competing phases and elements may have used any of our builds. Put on one zero, their energies agreed within 0.13 meV per atom in nine of ten, but about one magnetic run in fifty ended in another state."}, "notes": ["A learned potential took the relaxation's first steps, and DFT finished it. No distortion of lower symmetry was looked for, except any that an order of spins or orbitals brings, so the crystal may be unstable against one.", "The hull is built from a list of measured and predicted phases of these elements, in the same method. Most of those were relaxed by a learned potential and then loosely by DFT, which in a few left the potential's cell as it was.", "In our tests the cohesive energies of 22 transition metals missed by 0.4 eV per atom on average, and a compound carries its elements' errors in proportion.", "The states at the Fermi level are averaged over about 0.1 eV.", "A label such as Sc1 counts that element's sites, in the structure's order.", "The formation energy is relative to hcp Sc (ferromagnetic in r²SCAN, unlike the real metal; the moments lower that metal by about 40 meV per Sc atom), fcc Pd (ferromagnetic in r²SCAN, unlike the real metal; the moments lower that metal by about 10 meV per Pd atom) and hcp Zn.", "Our list of phases has no other structure of this formula, so none was compared.", "r²SCAN can give a metal moments that are too large, or that the real one lacks, and can choose the wrong order."], "values": {"formation_energy_eV_per_atom": -0.425, "energy_above_hull_meV_per_atom": 54, "cohesive_energy_eV_per_atom": 4.04, "band_gap_eV": 0.0, "states_at_fermi_level_per_eV_per_atom": 0.65, "unenhanced_sommerfeld_coefficient_mJ_per_K2_per_mol_of_atoms": 1.54, "density_g_per_cm3": 4.75, "volume_Å3_per_atom": 20.47, "magnetic_order": "antiferromagnetic", "kind_of_order_is_decided_in_this_method": true, "net_moment_μB_per_formula_unit": 0.0, "dimensions_of_bonding": 3, "is_polar": false, "nearest_neighbours_Å": {"Sc–Pd": 2.85, "Sc–Zn": 2.9}, "neighbours": {"Sc1": "4 Zn at 2.90 Å and 9 Sc (4 at 3.26, 4 at 3.33 and 1 at 3.39 Å)", "Sc2": "4 Pd at 2.85 Å and 9 Sc (1 at 3.20, 4 at 3.26 and 4 at 3.33 Å)", "Pd": "8 Sc at 2.85 Å and 4 Pd at 3.33 Å", "Zn": "8 Sc at 2.90 Å and 4 Zn at 3.33 Å"}, "lowest_mixture_of_other_formulas": [{"formula": "Sc2Pd", "space_group": "Fd-3m", "share_of_atoms": 0.5, "formation_energy_eV_per_atom": -0.662, "structure_is_from": "the Materials Project"}, {"formula": "Sc2Zn", "space_group": "Pnma", "share_of_atoms": 0.5, "formation_energy_eV_per_atom": -0.295, "structure_is_from": "OQMD"}], "energy_above_that_mixture_meV_per_atom": 54}, "structure": {"cell": {"a": 3.327, "c": 11.094}, "sites": [["Sc", "2g", 0, 0, 0.3474], ["Sc", "2h", 0.5, 0.5, 0.1443], ["Pd", "1a", 0, 0, 0], ["Zn", "1d", 0.5, 0.5, 0.5]], "relaxed_in": "r²SCAN", "before_relaxation": {"source": "a calculated one from the Alexandria database", "space_group": "P4/mmm", "cell": {"a": 3.326, "c": 11.204}, "sites": [["Sc", "2g", 0, 0, 0.3476], ["Sc", "2h", 0.5, 0.5, 0.145], ["Pd", "1a", 0, 0, 0], ["Zn", "1d", 0.5, 0.5, 0.5]]}}, "run_times": {"relaxation_and_ground_state": ["The learned potential PET-MAD, first guess at the structure, which DFT may not use (6 atoms): 14 s on 4 vCPUs (Intel Xeon).", "r²SCAN single point, 16 runs: from 13 s (6 atoms, 392 k-points, light settings) to 84 s (6 atoms, 968 k-points, spin-polarised) on 4 vCPUs (Intel Xeon), summing to 10 min.", "r²SCAN single point, 5 runs (12 atoms, spin-polarised): from 16 s (484 k-points) to 48 s (216 k-points, light settings) on 16 vCPUs (Intel Xeon), summing to 3.0 min.", "r²SCAN relaxation, 3 runs (spin-polarised): from 16 s (6 atoms, 288 k-points, 6 steps) to 34 s (6 atoms, 968 k-points, 4 steps) on 16 vCPUs (Intel Xeon), summing to 79 s.", "r²SCAN single point, 2 runs (12 atoms, 196 k-points, spin-polarised, light settings): 2.3 to 2.6 min each on 4 vCPUs (Intel Xeon).", "r²SCAN single point, 2 runs (12 atoms, 196 k-points, spin-polarised, light settings): 30 to 31 s each on 16 vCPUs (Intel Xeon).", "r²SCAN single point with band energies (12 atoms, 484 k-points, bands at 100 k-points, spin-polarised): 31 s on 16 vCPUs (Intel Xeon).", "Together these used 2.6 vCPU-hours."]}}